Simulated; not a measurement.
{"formula": "AgCd2InSe4", "space_group": "I-42m", "property": "Seebeck coefficient against doping and temperature", "of": {"carriers": "holes"}, "method": {"name": "Boltzmann equation at a constant relaxation time, on HSE06's bands with spin–orbit coupling, as our own script fitted them to its levels and r²SCAN's", "program": "The DFT code and BoltzTraP2 26.3.1", "known_error": "In our tests on 16 doped crystals with gaps under 1 eV in r²SCAN, it missed 66 measured coefficients by 20 μV/K in the median, and nine in ten by under 70."}, "notes": ["BoltzTraP2 interpolated the bands from 109 k-points that symmetry leaves distinct, and misses further points near the edges by about 1 meV.", "Each mass is that of one parabolic band with as many holes and the same conductivity or Seebeck coefficient.", "The values without an axis are for grains of all orientations side by side.", "While one sign of carrier conducts, the coefficient depends on how the relaxation time changes with energy, and not on its length. The second set of values has scattering in proportion to the density of states, which in doped crystals missed measurements by more, nearly always falling short, and sometimes had the wrong sign.", "Doping only moves the Fermi level in the static crystal's bands, which is crude at 10²¹ per cm³. Phonon drag and polarons are left out, and whether the crystal can be so doped or so heated isn't calculated.", "The remaining notes are on the crystal's structure and ground state.", "r²SCAN+rVV10 puts Cu's and Ag's filled d levels too high, so such a compound's gap is typically 0.6 to 1.1 eV too narrow, and can close."], "caution": "Some of these results are doubtful; see the notes after them.", "values": {"net_doping_per_cm3": [1e+18, 1e+19, 1e+20, 1e+21], "seebeck_coefficient_microvolt_per_K": {"300 K": [466, 280, 133, 48], "600 K": [601, 405, 223, 94], "900 K": [671, 478, 287, 131]}, "seebeck_coefficient_with_scattering_by_density_of_states_microvolt_per_K": {"300 K": [352, 172, 67, 12], "600 K": [491, 297, 133, 32], "900 K": [466, 372, 190, 56]}, "seebeck_coefficient_by_axis_microvolt_per_K": {"a": {"300 K": [487, 297, 136, 48], "600 K": [606, 409, 224, 93], "900 K": [672, 478, 287, 129]}, "c": {"300 K": [438, 254, 128, 48], "600 K": [591, 396, 222, 97], "900 K": [671, 477, 289, 135]}}, "conductivity_over_relaxation_time_1e18_per_ohm_m_s": {"300 K": [0.041, 0.4, 3.5, 28], "600 K": [0.034, 0.34, 3.3, 28], "900 K": [0.031, 0.31, 3.0, 26]}, "conductivity_over_relaxation_time_by_axis_1e18_per_ohm_m_s": {"a": {"300 K": [0.036, 0.36, 3.5, 28], "600 K": [0.033, 0.33, 3.2, 27], "900 K": [0.03, 0.3, 2.9, 25]}, "c": {"300 K": [0.052, 0.47, 3.6, 30], "600 K": [0.037, 0.37, 3.4, 29], "900 K": [0.033, 0.32, 3.1, 27]}}, "undoped_seebeck_coefficient_microvolt_per_K": {"600 K": -719, "900 K": -476}, "undoped_seebeck_coefficient_with_scattering_by_density_of_states_microvolt_per_K": {"600 K": -950, "900 K": -628}, "undoped_seebeck_coefficient_by_axis_microvolt_per_K": {"a": {"600 K": -726, "900 K": -479}, "c": {"600 K": -704, "900 K": -469}}, "undoped_conductivity_over_relaxation_time_1e18_per_ohm_m_s": {"600 K": 5.7e-05, "900 K": 0.0044}, "undoped_conductivity_over_relaxation_time_by_axis_1e18_per_ohm_m_s": {"a": {"600 K": 5.6e-05, "900 K": 0.0044}, "c": {"600 K": 5.9e-05, "900 K": 0.0045}}, "undoped_carriers_of_each_sign_per_cm3": {"600 K": 220000000000000.0, "900 K": 1.9e+16}, "fermi_level_below_the_valence_band_top_eV": {"300 K": [-0.07, 0.0, 0.08, 0.28], "600 K": [-0.21, -0.09, 0.05, 0.27], "900 K": [-0.38, -0.2, -0.02, 0.24]}, "conductivity_mass_in_electron_masses": {"300 K": [0.69, 0.71, 0.8, 0.99], "600 K": [0.82, 0.82, 0.86, 1.0], "900 K": [0.92, 0.92, 0.94, 1.1]}, "seebeck_mass_in_electron_masses": {"300 K": [0.81, 0.87, 1.1, 1.6], "600 K": [1.1, 1.2, 1.3, 1.7], "900 K": [1.4, 1.4, 1.4, 1.7]}, "highest_power_factor_over_relaxation_time_1e10_W_per_m_K2_s": {"300 K": 6.7, "600 K": 24, "900 K": 44}, "doping_at_that_power_factor_per_cm3": {"300 K": 3e+20, "600 K": 1e+21, "900 K": 1e+21}, "seebeck_coefficient_at_that_power_factor_microvolt_per_K": {"300 K": 83, "600 K": 94, "900 K": 131}, "with_a_coefficient_of_at_least_100_microvolt_per_K": {"highest_power_factor_over_relaxation_time_1e10_W_per_m_K2_s": {"300 K": 6.6, "600 K": 24}, "doping_at_that_power_factor_per_cm3": {"300 K": 2e+20, "600 K": 9e+20}, "seebeck_coefficient_at_that_power_factor_microvolt_per_K": {"300 K": 101, "600 K": 100}}, "gap_of_these_bands_eV": 1.13}, "structure": {"cell": {"a": 6.115, "c": 11.978}, "sites": [["Ag", "2a", 0, 0, 0], ["Cd", "4d", 0, 0.5, 0.25], ["In", "2b", 0, 0, 0.5], ["Se", "8i", 0.2468, 0.2468, 0.3769]], "relaxed_in": "r²SCAN+rVV10", "starting_structure": "a calculated one from the Alexandria database"}, "ground_state": {"method": "r²SCAN+rVV10", "program": "dft", "energy_above_hull_meV_per_atom": 1, "magnetic_order": "none"}, "notes_on_the_results": {"notes": ["The bands are r²SCAN's, corrected by a fit to HSE06's own levels at 35 k-points. Near the edges the fit misses a point that is left out of it by about 2 meV, on average.", "The bands have a gap of 1.13 eV, against a gap of 0.63 eV in r²SCAN with spin–orbit coupling.", "Within 0.3 eV of their top, the valence bands have maxima at Γ (one valley) and at Γ (one valley, 0.07 eV lower).", "The undoped values hang on the gap, and the coefficient above all on the assumption that electrons and holes have the same relaxation time. At 600 and 900 K they hold only for a perfect crystal, since a real one's defects can outnumber so few carriers. At 600 K the coefficient can be tens of μV/K off, since the sums count no state over 18 kT from the Fermi level. At 300 K the gap is too wide for the sums to give them.", "The highest power factor is sought among the dopings of 10¹⁷ to 10²¹ per cm³ that give the coefficient the carriers' own sign, and leave the Fermi level within 0.5 eV of the gap. At 600 and 900 K it is still rising at one of those limits. At 300 and 600 K its coefficient is under 100 μV/K in size, so the carriers' own conduction of heat would leave a poor thermoelectric."]}, "run_times": {"this_property": ["r²SCAN single point, 2 runs (8 atoms): 6 s (75 k-points) and 12 s (200 k-points) on 4 vCPUs (Intel Xeon 6975P-C).", "r²SCAN single point with band energies, 2 runs (8 atoms, 5×5×5 k-mesh): 9 s (bands at 3 k-points) and 14 s (bands at 70 k-points) on 4 vCPUs.", "r²SCAN+SOC single point with band energies, 4 runs (8 atoms, 75 k-points): from 16 s (bands at 16 k-points) to 29 s (bands at 56 k-points) on 16 vCPUs (AMD EPYC), summing to 88 s.", "r²SCAN+SOC single point with band energies, 2 runs (8 atoms, 75 k-points): 25 s (bands at 3 k-points) and 29 s (bands at 5 k-points) on 4 vCPUs (AMD EPYC).", "Gaussian-process model of a hybrid's correction to the bands, 3 runs: 1 s each on 4 vCPUs (AMD EPYC), summing to 3 s.", "HSE06+SOC single point with band energies, 2 runs (8 atoms, 16 k-points, light settings): 3.8 min (bands at 12 k-points) and 4.8 min (bands at 18 k-points) on 16 vCPUs (AMD EPYC).", "BoltzTraP2, band interpolation and Boltzmann transport (8 atoms, 10 bands, 109 irreducible k-points): 5 s on 4 vCPUs (AMD EPYC).", "BoltzTraP2, band interpolation and search for valleys (8 atoms, 10 bands, 109 irreducible k-points): 6 s on 4 vCPUs (AMD EPYC).", "Together these used 2.8 vCPU-hours."]}}